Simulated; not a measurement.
{"material": "amorphous SiO₂/largely crystalline HfO₂ with an oxide layer of 75% Ra and 25% Dy", "family": "dipole layers between amorphous silica and largely crystalline hafnia", "design": {"dopant": "Ra", "codopant": "Dy", "share": 25}, "added_cations_1e14_per_cm2": {"Dy": 1.81, "Ra": 5.44}, "method": "Learned potentials made this structure. NEP89 quenched the two films, and PET-MAD relaxed them, and then, with every mass set to 25 u, melted the middle of the stack at 5000 K, held it at 3200 K for 4.5 ps, cooled it to 1400 K in 9 ps and then to 100 K, and relaxed it. r²SCAN in our DFT code at 500 eV (PAW, Γ point, dipole correction) then relaxed it for up to 12 steps, towards 0.12 eV/Å. Atoms tagged 0 stayed where the potentials put them, and those tagged 2 moved as one body. The undoped stacks' and crystalline oxides' values were calculated beforehand in our DFT code, with the same PAW files. A threshold shift is the vacuum step of a blank, which is the same stack with a layer of HfO₂, less this stack's. The learned potential is poor for open 4f shells, so it melted Y in place of Dy, and only the DFT relaxation tells the two apart. There Dy is trivalent, with its 4f electrons held in the core, so their levels are left out of the gap.", "check_against_measurements": "This method missed its check: for six elements, differences between mean shifts were 0.32 V off, where 0.25 was allowed and predicting no change gives 0.44. That supports a large change's direction, and not its size. The other quantities are unchecked. Measured with Dy alone, in other stacks: about −0.25 V from a 1 nm cap, of which an unknown share reached the interface (Van Elshocht et al., Journal of Vacuum Science and Technology B 27, 209, 2009). No measured shift was compared for Ra.", "limits": "There is no silicon channel, gate metal or fixed charge, and the layer was put at the interface by hand. The potentials have no explicit long-range electrostatics. PET-MAD's energies favour large dipoles more than r²SCAN's do, so it probably exaggerates differences between layers. The slab's free faces can set its gap. The melt's height is fixed by an assumed volume for each oxide, which the added thickness mostly repeats.", "note": "This is one small glass. Its step scatters from glass to glass by 0.6 to 1.2 V, depending on the layer, so only the mean of many is a prediction. A state's shares are as our DFT code divides it among the atoms, and another division would give other shares.", "caution": "Some of these results are doubtful; see the notes after them.", "zero_of_the_shifts": "The blank only adds HfO₂ to HfO₂, which should shift nothing, yet its vacuum step lies 0.26 ± 0.05 V from that of the stack with no layer, for an unknown cause. So the zero of these shifts is unsure by about that much, and those from the blank were mostly more negative than the measured ones.", "threshold_shift_of_all_cells_V": {"mean": -1.025, "standard_error": 0.08, "cells": 124, "mean_from_the_stack_with_no_layer": -0.768}, "r2SCAN": {"vacuum_step_hafnia_less_silica_eV": -1.97, "slab_gap_eV": 2.813, "highest_filled_state_shares": {"Si": 0.02, "O": 0.94, "Hf": 0.0, "Ra": 0.01, "Dy": 0.02}, "lowest_empty_state_shares": {"Si": 0.0, "O": 0.37, "Hf": 0.45, "Ra": 0.18, "Dy": 0.0}, "threshold_shift_V": 0.597, "largest_force_left_eV_per_angstrom": 0.112, "dopants": {"Dy": {"effective_coordination_number": 5.39, "oxygen_bond_angstrom": 2.259, "share_of_its_oxygens_on_Si": 0.75, "share_of_its_oxygens_on_Hf": 0.33}, "Ra": {"effective_coordination_number": 6.07, "oxygen_bond_angstrom": 2.787, "share_of_its_oxygens_on_Si": 0.3, "share_of_its_oxygens_on_Hf": 0.73}}, "Si_O_Si_bridges": 42, "oxygens_on_one_Si": 12, "O_O_bonds": 0}, "structure_from_the_learned_potentials": {"cell_angstrom": [10.5, 10.5, 30.0], "elements": "Si Si Si O Si O Si O O O O Si Si Si Si O O Si O Si Si O O Si O Si O O Si O O Si O Si O Si Si O Si Si Si O O O O O O O O Si O O O O Si O O O O O O O O O O O O O O O O O O Hf Hf O O O O O O O O O Hf O O O O O O O O Hf O O O Hf O Hf O O Hf O Hf Hf Hf O O O Hf O O Hf Hf O O Hf O O Hf Hf O O O Hf Hf O O Hf Hf O Hf O O O O Hf Hf O O Hf O O O O Ra O O O Ra O Ra Ra Ra O Ra O Dy Dy O", "tags": "10111100011101110101110110100110100001000111000001010100100100000101011121111211211122212221211122121122112222222211222211212111121121211212122111111111111111111", "positions_angstrom": [[3.075, 7.737, 11.133], [4.583, 10.281, 6.395], [6.073, 7.968, 11.149], [8.608, 4.627, 12.737], [10.187, 9.468, 12.006], [8.265, 3.782, 10.388], [7.96, 3.932, 8.781], [3.571, 0.845, 5.637], [2.392, 4.998, 7.899], [1.334, 2.576, 12.914], [6.035, 6.95, 9.931], [6.604, 7.559, 14.158], [2.43, 1.911, 6.154], [2.283, 10.444, 11.246], [4.382, 3.239, 10.729], [2.938, 0.946, 10.185], [4.439, 0.126, 7.998], [1.605, 3.789, 11.902], [9.932, 1.533, 7.654], [9.22, 4.809, 11.262], [7.757, 0.136, 11.154], [6.774, 9.391, 10.752], [4.771, 2.489, 9.176], [1.959, 6.432, 13.73], [4.601, 2.477, 12.195], [3.667, 1.329, 8.8], [3.108, 6.554, 10.038], [2.744, 3.464, 5.726], [8.448, 7.494, 6.952], [0.187, 9.116, 13.507], [2.316, 9.006, 10.5], [3.612, 7.319, 6.682], [4.536, 8.289, 11.543], [7.721, 10.218, 6.214], [0.664, 5.128, 6.034], [2.115, 6.365, 8.731], [6.062, 6.389, 8.421], [6.955, 1.329, 11.814], [2.249, 4.91, 6.274], [8.604, 1.15, 8.507], [9.87, 1.815, 6.05], [2.78, 3.684, 10.792], [10.115, 8.431, 10.784], [8.927, 6.226, 10.52], [9.361, 3.34, 5.712], [0.924, 1.578, 5.585], [7.606, 2.42, 8.322], [9.434, 7.773, 8.23], [8.337, 8.736, 5.912], [9.878, 7.26, 9.697], [4.711, 6.505, 7.561], [2.925, 0.009, 12.714], [7.852, 10.403, 7.826], [8.723, 10.054, 12.307], [9.651, 4.77, 6.456], [9.295, 4.494, 8.029], [0.682, 6.395, 9.404], [6.132, 10.405, 5.868], [3.072, 6.178, 5.626], [5.471, 4.399, 10.943], [4.128, 8.732, 6.096], [7.008, 7.414, 7.646], [8.808, 6.131, 6.122], [6.715, 4.896, 8.41], [2.352, 7.602, 7.692], [3.03, 6.351, 14.905], [8.712, 0.802, 5.47], [2.294, 7.422, 12.512], [2.51, 1.845, 7.781], [8.785, 0.692, 10.028], [7.97, 8.371, 14.52], [0.25, 4.314, 11.182], [8.839, 1.566, 24.456], [2.996, 6.58, 20.49], [8.753, 10.289, 20.435], [4.857, 5.37, 20.717], [7.488, 1.355, 20.543], [8.809, 3.316, 22.502], [2.607, 1.469, 15.594], [6.366, 3.327, 19.066], [1.154, 8.552, 24.53], [4.852, 8.181, 20.817], [7.51, 8.718, 20.104], [9.748, 3.755, 19.724], [4.963, 5.054, 22.986], [8.842, 8.558, 24.466], [8.806, 10.305, 22.51], [10.136, 1.604, 15.293], [6.083, 3.307, 22.69], [3.593, 1.558, 24.468], [8.812, 6.816, 22.5], [2.37, 1.35, 20.228], [0.839, 6.81, 22.7], [2.813, 1.548, 17.546], [3.523, 6.19, 18.59], [8.994, 6.784, 16.616], [3.594, 8.549, 24.456], [7.553, 6.807, 24.082], [1.637, 5.04, 20.446], [10.219, 5.062, 22.987], [6.638, 6.079, 14.866], [10.485, 9.552, 16.259], [7.547, 3.311, 24.082], [3.56, 6.787, 22.508], [6.461, 6.979, 20.389], [1.29, 10.137, 20.029], [10.219, 8.557, 22.999], [3.553, 10.311, 22.511], [3.554, 3.298, 22.502], [3.592, 5.045, 24.462], [10.22, 1.559, 22.994], [1.152, 1.56, 24.524], [1.15, 5.06, 24.52], [7.55, 10.309, 24.09], [7.187, 5.801, 16.77], [0.789, 2.13, 18.011], [0.831, 3.309, 22.704], [2.304, 10.305, 24.1], [6.404, 8.555, 24.514], [0.832, 10.307, 22.716], [7.951, 3.389, 20.415], [4.677, 4.511, 18.782], [6.398, 5.058, 24.511], [0.682, 0.199, 11.566], [8.84, 5.066, 24.453], [6.602, 2.584, 16.841], [1.164, 3.0, 19.938], [6.371, 2.641, 14.836], [8.07, 4.081, 16.883], [2.302, 6.801, 24.093], [9.776, 8.107, 15.171], [10.362, 1.365, 20.867], [4.962, 1.559, 22.992], [2.507, 10.217, 18.219], [6.4, 1.564, 24.515], [10.222, 8.869, 20.945], [2.061, 8.25, 20.028], [4.97, 8.553, 22.989], [9.896, 0.835, 17.095], [6.078, 10.308, 22.706], [0.505, 6.653, 14.436], [2.303, 3.305, 24.091], [6.085, 6.804, 22.691], [7.672, 5.371, 20.585], [6.325, 6.598, 18.417], [10.088, 10.2, 18.856], [5.188, 0.14, 19.71], [4.872, 1.512, 17.335], [5.378, 8.394, 14.766], [6.674, 7.363, 12.529], [9.996, 6.666, 19.279], [5.402, 4.498, 16.88], [3.928, 3.84, 14.661], [9.95, 4.124, 14.967], [5.286, 0.279, 13.67], [7.974, 1.197, 17.34], [3.595, 8.051, 16.717], [3.079, 3.325, 18.657], [6.745, 3.386, 12.331], [1.198, 0.723, 14.037], [1.964, 4.958, 13.02]]}, "structure_after_r2SCAN": {"cell_angstrom": [10.5, 10.5, 30.0], "elements": "Si Si Si O Si O Si O O O O Si Si Si Si O O Si O Si Si O O Si O Si O O Si O O Si O Si O Si Si O Si Si Si O O O O O O O O Si O O O O Si O O O O O O O O O O O O O O O O O O Hf Hf O O O O O O O O O Hf O O O O O O O O Hf O O O Hf O Hf O O Hf O Hf Hf Hf O O O Hf O O Hf Hf O O Hf O O Hf Hf O O O Hf Hf O O Hf Hf O Hf O O O O Hf Hf O O Hf O O O O Ra O O O Ra O Ra Ra Ra O Ra O Dy Dy O", "tags": "10111100011101110101110110100110100001000111000001010100100100000101011121111211211122212221211122121122112222222211222211212111121121211212122111111111111111111", "positions_angstrom": [[3.18, 7.733, 11.081], [4.583, 10.281, 6.395], [6.15, 7.988, 11.08], [8.664, 4.592, 12.71], [10.184, 9.495, 11.936], [8.325, 3.75, 10.365], [7.96, 3.932, 8.781], [3.571, 0.845, 5.637], [2.392, 4.998, 7.899], [1.41, 2.51, 12.861], [6.064, 6.912, 9.924], [6.767, 7.477, 14.075], [2.43, 1.911, 6.154], [2.268, 10.376, 11.19], [4.432, 3.235, 10.717], [2.952, 0.87, 10.151], [4.439, 0.126, 7.998], [1.691, 3.729, 11.854], [9.932, 1.533, 7.654], [9.274, 4.773, 11.244], [7.807, 0.142, 11.116], [6.953, 9.332, 10.659], [4.771, 2.489, 9.176], [2.199, 6.319, 13.689], [4.604, 2.486, 12.184], [3.667, 1.329, 8.8], [3.162, 6.536, 9.997], [2.744, 3.464, 5.726], [8.448, 7.494, 6.952], [0.282, 9.032, 13.35], [2.254, 8.912, 10.49], [3.612, 7.319, 6.682], [4.62, 8.434, 11.352], [7.721, 10.218, 6.214], [0.664, 5.128, 6.034], [2.115, 6.365, 8.731], [6.062, 6.389, 8.421], [6.903, 1.302, 11.673], [2.249, 4.91, 6.274], [8.604, 1.15, 8.507], [9.87, 1.815, 6.05], [2.817, 3.636, 10.697], [10.017, 8.477, 10.716], [8.963, 6.194, 10.515], [9.361, 3.34, 5.712], [0.924, 1.578, 5.585], [7.606, 2.42, 8.322], [9.434, 7.773, 8.23], [8.337, 8.736, 5.912], [9.871, 7.256, 9.691], [4.711, 6.505, 7.561], [2.926, -0.107, 12.64], [7.852, 10.403, 7.826], [8.763, 10.148, 12.323], [9.651, 4.77, 6.456], [9.295, 4.494, 8.029], [0.702, 6.422, 9.429], [6.132, 10.405, 5.868], [3.072, 6.178, 5.626], [5.549, 4.366, 10.923], [4.128, 8.732, 6.096], [7.008, 7.414, 7.646], [8.808, 6.131, 6.122], [6.715, 4.896, 8.41], [2.352, 7.602, 7.692], [3.183, 6.147, 14.927], [8.712, 0.802, 5.47], [2.625, 7.348, 12.543], [2.51, 1.845, 7.781], [8.851, 0.703, 10.011], [8.183, 8.213, 14.382], [0.316, 4.304, 11.193], [9.502, 1.271, 24.202], [3.401, 6.211, 20.334], [9.324, 9.935, 20.201], [5.364, 5.08, 20.517], [8.094, 1.039, 20.363], [9.472, 3.022, 22.247], [2.846, 1.247, 15.438], [6.763, 2.974, 18.944], [1.818, 8.257, 24.275], [5.482, 7.976, 20.625], [8.124, 8.363, 19.829], [10.171, 3.412, 19.44], [5.627, 4.759, 22.732], [9.506, 8.264, 24.211], [9.47, 10.01, 22.255], [10.295, 1.59, 15.232], [6.747, 3.013, 22.435], [4.257, 1.264, 24.214], [9.475, 6.521, 22.246], [2.958, 1.025, 19.796], [1.502, 6.516, 22.446], [3.193, 1.245, 17.375], [3.909, 5.802, 18.487], [9.282, 6.604, 16.446], [4.258, 8.254, 24.202], [8.216, 6.512, 23.828], [1.967, 4.746, 20.346], [10.882, 4.768, 22.733], [6.792, 5.975, 14.741], [10.749, 9.516, 15.977], [8.211, 3.017, 23.828], [4.223, 6.493, 22.254], [6.942, 6.695, 20.113], [1.858, 9.802, 19.685], [10.882, 8.262, 22.745], [4.217, 10.016, 22.257], [4.218, 3.004, 22.248], [4.256, 4.75, 24.208], [10.883, 1.265, 22.74], [1.816, 1.265, 24.27], [1.813, 4.765, 24.266], [8.214, 10.014, 23.836], [7.51, 5.592, 16.544], [1.177, 1.848, 17.825], [1.495, 3.015, 22.449], [2.967, 10.011, 23.845], [7.067, 8.26, 24.259], [1.496, 10.012, 22.462], [8.407, 3.088, 20.195], [5.076, 4.146, 18.615], [7.061, 4.764, 24.257], [0.684, 0.209, 11.477], [9.503, 4.772, 24.199], [6.967, 2.37, 16.576], [1.601, 2.676, 19.687], [6.648, 2.491, 14.622], [8.394, 3.858, 16.659], [2.966, 6.507, 23.839], [9.989, 7.994, 15.021], [11.014, 1.065, 20.633], [5.626, 1.264, 22.738], [2.87, 9.848, 17.87], [7.064, 1.27, 24.261], [10.824, 8.577, 20.702], [2.633, 7.925, 19.805], [5.634, 8.258, 22.735], [10.162, 0.692, 16.942], [6.742, 10.014, 22.451], [0.711, 6.587, 14.276], [2.966, 3.011, 23.836], [6.748, 6.509, 22.437], [8.158, 5.087, 20.345], [6.663, 6.386, 18.177], [10.573, 9.928, 18.617], [5.892, -0.118, 19.325], [5.218, 1.337, 17.107], [5.596, 8.334, 14.732], [6.699, 7.341, 12.449], [10.378, 6.357, 19.137], [5.774, 4.216, 16.749], [4.058, 3.641, 14.626], [10.246, 4.066, 14.729], [5.284, 0.187, 13.592], [8.215, 0.896, 17.24], [4.05, 7.719, 16.733], [3.395, 3.103, 18.418], [6.821, 3.323, 12.327], [1.29, 0.613, 13.98], [2.166, 4.86, 12.958]]}, "notes_on_the_results": {"known_limit": "Where our DFT code holds a lanthanide's 4f shell in the core, it uses pslibrary's PAW files with an added f projector. That projector was set by agreement with VASP, so a repeat in VASP isn't wholly independent. "}, "run_times": ["melt and quench of 2 cells with the learned potential PET-MAD, 64 runs (161 atoms): 2,037 to 5,938 s each on 4 vCPUs (AMD EPYC, Intel Xeon).", "r²SCAN relaxation in our DFT code, 127 runs (161 atoms): 320 to 2,757 s each on 16 vCPUs (AMD EPYC, Intel Xeon).", "HSE06 single point in our DFT code, 4 runs (161 atoms): 553 to 1,303 s each on 16 vCPUs (AMD EPYC, Intel Xeon)."]}